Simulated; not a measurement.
{"material": "amorphous Ga₂Ti₂O₇ on GaN", "family": "amorphous insulators on GaN and silicon carbide", "design": {"channel": "GaN", "host": "Ti", "guest": "Ga", "share": 0.5, "nitrogen": 0}, "what": "band alignment of amorphous Ga₂Ti₂O₇ on GaN(0001)", "method": "The line-up is the mean of 10 stacks in r²SCAN, and the insulator's edges are the median of 6 vibrating cells in dielectric-dependent PBE0. All were quenched with the learned potential PET-MAD. The channel's edges are HSE06's, with spin–orbit coupling. The code is our DFT code, but for the channel's lattice and spin–orbit shift and the permittivity, which are VASP's. The interfaces are abrupt, with no interlayer. A stack has a gap if r²SCAN gives it over 0.3 eV at its one k-point. The others are averaged in, and the barriers are unsound if they are the majority. The optical permittivity is from r²SCAN in VASP.", "check_against_measurements": {"summary": "Barriers for holes were compared with 18 photoemission values from three groups, mostly of simple oxides on GaN. A change of insulator within one group's values was 0.63 eV off, against 1.03 eV for predicting no change, but among the metal oxides alone it was hardly better than predicting no change. Barriers for electrons failed the same check (1.6 eV off, no better than no change), and oxynitrides, the interface's own dipole and the other properties are unchecked.", "properties": {"barrier for holes": {"bar": "missed, with an error in a change of 0.63 eV, where 0.5 was allowed and predicting no change gives 1.03", "least_change_taken_as_resolved": "0.65 eV"}}, "failed": {"barrier for electrons": "an error in a change of 1.63 eV, against a bar of 0.50 and 1.60 for predicting no change"}}, "known_limit": "Against 12 measured cases on GaN and SiC, ten of this method's conduction edges were within about 0.8 eV, as often high as low. MgO's was about 3 eV too low, and that of an oxide of Al and Ti 1.5 eV too high. So a change in the barrier for electrons between insulators was no better than predicting none.", "caveats": ["By our own rule, a cell is partly crystallised if its cations' strongest Bragg peak is over half a perfect crystal's. Glassy ones have 0.15 to 0.4 of it, and some lie between.", "The hybrid's gaps of these glasses can miss those of real films by about 2 eV either way. Silica's is 9.9 eV against a measured 8.9 (Afanas'ev and Stesmans, 2000), and MgO's barriers on GaN are 2.3 eV for holes and 0.1 for electrons, against a measured 1.2 and 2.8 (Supardan and colleagues, 2019)."], "against_photoemission": "This very pair wasn't compared. In the check's Ga₂O₃ on GaN, the insulator's conduction edge over the channel's valence edge is 0.38 eV below one group's measured value, and the barrier for holes is within 0.1 eV of one group's measured value. In the check's TiO₂ on GaN, the insulator's conduction edge over the channel's valence edge is 0.53 eV above one group's measured value, and the barrier for holes is 0.34 eV above one group's measured value. This design may miss by another amount.", "percent_of_stacks_with_a_gap": 100.0, "channel_gap_ev": 3.154, "values": {"electron_barrier_ev": 1.292, "hole_barrier_ev": 0.915, "insulator_gap_ev": 5.362, "density_g_cm3": 3.992, "optical_permittivity": 3.95}, "standard_errors_of_sampling": {"electron_barrier_ev": 0.093, "hole_barrier_ev": 0.079, "insulator_gap_ev": 0.063, "density_g_cm3": 0.04, "optical_permittivity": 0.054}, "partly_crystallised_but_counted_with_the_rest": {"stacks": "0 of 10", "cells_of_the_glass": "0 of 6"}, "definitions": "The barrier for holes is the channel's valence edge less the insulator's, and that for electrons is the insulator's conduction edge less the channel's. By our own rule, the glass's valence edge passes over one filled level for every 20 anions, which in oxides usually puts it 0.2 to 0.7 eV under the highest, and with nitrogen can put it further. Its conduction edge passes over up to as many empty levels that are spread over fewer than ten atoms.", "run_times": ["r²SCAN and HSE06 on the channel's crystal in our DFT code (4 atoms): 11 s on 16 vCPUs (Intel Xeon).", "melt, quench and vibrations of the glass with PET-MAD, 6 runs (110 atoms): 2,395 to 4,242 s each on 4 vCPUs (AMD EPYC).", "r²SCAN relaxation of the glass in our DFT code, 6 runs (110 atoms): 220 to 949 s each on 16 vCPUs (AMD EPYC, Intel Xeon).", "levels of the glass in our DFT code, once with HSE06 and twice with dielectric-dependent PBE0, 6 runs (110 atoms): 337 to 811 s each on 16 vCPUs (AMD EPYC, Intel Xeon).", "melt and quench of the insulator on the channel with PET-MAD, 10 runs (298 atoms): 1,313 to 3,995 s each on 16 vCPUs (AMD EPYC).", "r²SCAN relaxation of the stack in our DFT code, 10 runs (388 atoms): 350 to 1,284 s each on 16 vCPUs (AMD EPYC, Intel Xeon)."]}